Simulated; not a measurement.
{"formula": "Li2SrOsCl8", "space_group": "P-1", "property": "refractive index and optical absorption", "method": {"name": "r²SCAN+rVV10 by independent particles, moved to HSE06's gap, without excitons, local fields, phonons or spin–orbit coupling", "program": "dft", "known_error": "We have no test on magnets, and in our tests on 54 other crystals with direct gaps over 1.2 eV, it missed the refractive index measured below the gap by 3% on average."}, "notes": ["Spin–orbit coupling, which is left out, may change the gap and this spectrum.", "The onsets share the error of HSE06's gap. In our one test on a magnet of a 4d or 5d metal HSE06's gap was about 2 eV wider than the measured one, and in 44 magnetic insulators of 3d metals it missed by 0.7 eV on average.", "The remaining notes are on the crystal's structure and ground state.", "Without a U, the gap in r²SCAN+rVV10 of a compound with moments on an open d shell can be several times too narrow.", "The magnetic orders were compared without spin–orbit coupling, which is strong on Os, and can change which is lowest.", "r²SCAN+rVV10 can choose the wrong magnetic order, or give one to a crystal that really has none."], "caution": "Some of these results are doubtful; see the notes after them.", "structure": {"cell": {"a": 5.933, "b": 6.049, "c": 8.069, "alpha": 86.1, "beta": 85.6, "gamma": 84.98}, "sites": [["Li", "2i", 0.4487, 0.467, 0.2164], ["Sr", "1a", 0, 0, 0], ["Os", "1b", 0, 0, 0.5], ["Cl", "2i", 0.2229, 0.2917, 0.4912], ["Cl", "2i", 0.2224, 0.8092, 0.7039], ["Cl", "2i", 0.2488, 0.8363, 0.2899], ["Cl", "2i", 0.2966, 0.3396, 0.9842]], "relaxed_in": "r²SCAN+rVV10", "starting_structure": "a calculated one from the Alexandria database"}, "values": {"refractive_index_at_long_wavelengths": 1.91, "electronic_permittivity": 3.64, "refractive_index_at_589_nm": 1.99, "refractive_index_at_589_nm_by_polarisation": {"at 3° from c": 1.89, "at 46° from b": 1.95, "at 41° from a": 2.14}, "birefringence_at_long_wavelengths": 0.133, "birefringence_at_589_nm": 0.245, "abbe_number": null, "onset_of_direct_absorption_at_1_per_μm_eV": 2.04, "onset_above_band_gap_eV": 0.1, "onset_of_direct_absorption_at_10_per_μm_eV": 2.55, "direct_absorption_at_589_nm_per_μm": 1.6, "efficiency_of_an_ideal_solar_cell_0.5_μm_thick_by_direct_absorption_percent": 11.7}, "ground_state": {"method": "r²SCAN+rVV10", "program": "dft", "energy_above_hull_meV_per_atom": 77, "magnetic_order": "antiferromagnetic"}, "notes_on_the_results": {"notes": ["Every transition is moved up by 1.15 eV, which makes the least direct gap 1.94 eV, as in HSE06. That is also its band gap.", "The transition across r²SCAN+rVV10's least direct gap is forbidden or nearly so: its Kane energy 2|p|²/m is under 0.01 eV. No transition at that point up to 3.0 eV higher has a mean Kane energy of 1 eV.", "Some polarisation reaches 1 per μm at 2.02 eV, but from 2.16 to 2.43 eV none does, and only at 3.27 eV do they all. The first polarisation lies at 16° from b and the last at 26° from b, 29° apart. In between, the strongest absorption falls back to 0.00 per μm, at 2.30 eV.", "Up to 9 eV, the mean ε₂, smoothed by 0.1 eV, has peaks of 1.4 at 2.7 eV, 2.7 at 3.9 eV, 2.0 at 6.0 eV and 3.8 at 8.3 eV.", "Light of 589 nm lies above the direct gap, so the index there is the real part of a complex one, which we haven't tested and which can change fast with the wavelength. The mean index rises by 0.2284 from 656 to 486 nm, for an Abbe number of 4.3, which doesn't count, since the crystal absorbs at or near those wavelengths.", "Sunlight (AM1.5G) offers 16.0 mA/cm² above the band gap of 1.94 eV, of which a film 500 nm thick on a mirror, with no reflection at its front, absorbs 7.8. With only the radiative loss of a perfect absorber with that gap, a film's efficiency would be 11.7%. That is as uncertain as the absorption near the edge.", "The shift exceeds the gap that it corrects, so the strength of the absorption near the edge is uncertain. Where that absorption is strong, the index is uncertain too, even at long wavelengths. In a magnet one shift for all transitions is crude, and those within an ion's own shell, which colour many such crystals, are missing. If p, d or f levels of Os form a band edge, spin–orbit coupling mixes them, which can brighten a weak or forbidden transition, though not one that parity forbids, and can shrink the spread between polarisations.", "A weaker band lies below the main absorption, and the onset at 1 per μm may be either's.", "The remaining notes are on the crystal's structure and ground state.", "By the formula's charges, its Os has four 5d electrons, and in an octahedron spin–orbit coupling usually leaves such an ion with no moment (J = 0). So the real crystal may well have no moments on Os, and no order of them. In our tests K₂OsBr₆ and Ba₂YIrO₆ kept their moments even with the coupling, though both are really non-magnetic (Warzanowski et al., doi:10.1103/PhysRevB.108.125120, 2023; and Hammerath et al., arXiv:1707.06027, 2017)."]}, "run_times": {"this_property": ["HSE06 single point with band energies (24 atoms, 18 k-points, bands at 6 k-points, spin-polarised): 57 s on 32 vCPUs (Intel Xeon).", "r²SCAN+rVV10 single point with independent-particle optics (24 atoms, 72 k-points, 36-point k-mesh for the optics, 214 bands, k·p interpolation between the k-points, spin-polarised): 1.9 min on 16 vCPUs (Intel Xeon).", "r²SCAN+rVV10 single point with independent-particle optics (24 atoms, 72 k-points, 1 k-point for the optics, 56 empty bands, spin-polarised): 2.5 min on 16 vCPUs (Intel Xeon).", "Together these used 1.7 vCPU-hours."]}}